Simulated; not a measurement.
{"series": "Reduction of Ce(IV) with n × chloride, at a net charge of +4 − n, to Ce(III), with no proton", "what_changes": "the number of ligands, n", "about": "These values are gathered from the members' own records, and the series may have further members that aren't given here. A pair of members is compared in the methods that have both. The methods disagree on it if two put it in opposite orders, each by more than any stated margin, and it's otherwise too close to tell if one is within that margin. Signs are counted likewise. A percentage is null where the mean size is within the margin. Agreement between methods doesn't show that they're right.", "quantities": [{"quantity": "standard potential against the hydrogen electrode, in V, with no outer waters", "methods_and_checks": ["Single points in def2-TZVPD and SMD water, with any CCSD(T) in a local approximation (DLPNO) and near its basis limit, on B3LYP-D4's structures and vibrations of the lowest forms that a learned potential proposed, at 25 °C. Each species' form was chosen by ωB97M-V, allowing for outer waters, and so needn't be its lowest without them, or in another method. Against 76 potentials that were measured, or follow from measured constants, ωB97M-V's values with no outer waters were 0.47 V off on average (83% of their mean size), with a mean error of +0.43. The other methods' average misses were: PBE0-D3(BJ) 0.36, r²SCAN-D4 0.27, LC-ωPBE-D3(BJ) 0.44, CCSD(T) 0.29 (on 12). Between like-charged cases that differ only in the ion or the ligand, the 104 changes were off by 29% of their measured mean size, and 99% of the 83 of 0.2 V or more had the right sign. Within one oxidation state, the 46 changes were off by 18% of their measured mean size, and 100% of the 35 of 0.2 V or more had the right sign. The check of ωB97M-V, whose marks were 0.3 V, 50% and 85%, was missed."], "members": [{"member": "n = 1", "note": "[CeCl(H₂O)₇]³⁺ + e⁻ ⇌ [CeCl(H₂O)₇]²⁺.", "ωB97M-V": 2.68, "PBE0-D3(BJ)": 2.47, "r²SCAN-D4": 1.51, "LC-ωPBE-D3(BJ)": 2.98}, {"member": "n = 2", "note": "[CeCl₂(H₂O)₆]²⁺ + H₂O + e⁻ ⇌ [CeCl₂(H₂O)₇]⁺.", "ωB97M-V": 2.33, "PBE0-D3(BJ)": 2.02, "r²SCAN-D4": 1.09, "LC-ωPBE-D3(BJ)": 2.54}], "agreement": {"margin": 0.05, "all methods": {"on_each_member's_sign": {"agree": 2, "disagree": 0}, "on_each_pair's_order": {"agree": 1, "disagree": 0}}, "PBE0-D3(BJ) against ωB97M-V": {"on_each_member's_sign": {"agree": 2, "disagree": 0}, "on_each_pair's_order": {"agree": 1, "disagree": 0}, "mean_difference": -0.26, "mean_absolute_difference_as_percent_of_the_mean_size": 10.4, "mean_absolute_difference_in_changes_between_members_as_percent_of_their_mean_size": 28.6}, "r²SCAN-D4 against ωB97M-V": {"on_each_member's_sign": {"agree": 2, "disagree": 0}, "on_each_pair's_order": {"agree": 1, "disagree": 0}, "mean_difference": -1.21, "mean_absolute_difference_as_percent_of_the_mean_size": 48.1, "mean_absolute_difference_in_changes_between_members_as_percent_of_their_mean_size": 20.0}, "LC-ωPBE-D3(BJ) against ωB97M-V": {"on_each_member's_sign": {"agree": 2, "disagree": 0}, "on_each_pair's_order": {"agree": 1, "disagree": 0}, "mean_difference": 0.255, "mean_absolute_difference_as_percent_of_the_mean_size": 10.2, "mean_absolute_difference_in_changes_between_members_as_percent_of_their_mean_size": 25.7}}}]}